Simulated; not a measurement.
{"formula": "AcV3(BO3)4", "space_group": "R3", "property": "magnetic ordering temperature, exchange couplings and magnons", "method": {"name": "r²SCAN+U (U = 1 eV on V) fit to collinear orders' energies, with a classical Monte Carlo", "program": "The DFT code and UppASD 6.0.2", "known_error": "On oxides and fluorides with a U it was mostly too low, and came within a quarter of the measured ordering temperature for 7 of 9 in our first test but only 1 of 11 in a second, where it gave 0.1 to 2 times the measured one, and it was far too high for a ferromagnetic iodide."}, "notes": ["The couplings are from the energies of collinear orders, with the relaxed crystal held. 18 runs were made, in cells of up to 40 atoms. The k-meshes have 24 to 54 points.", "The magnons are from linear spin-wave theory without anisotropy.", "The Curie–Weiss temperature is much rougher than an ordering temperature, and can have the wrong sign where couplings compete.", "A coupling's neighbours are the number of such pairs that an atom of its first site has, on average.", "With the same couplings, quantum spins S would have mean-field and Curie–Weiss temperatures (S + 1)/S times as large as these classical ones.", "With a U the couplings and magnons may still be too strong. Classical spins order too low, which can hide that in the temperature.", "The values leave out spin–orbit coupling.", "The remaining notes are on the crystal's structure and ground state.", "In our tests on oxides, the gap in r²SCAN with a U missed measured ones by 0.5 eV on average, and was about as often too wide as too narrow.", "r²SCAN+U can choose the wrong magnetic order, or give one to a crystal that really has none.", "With a U, an order of the d orbitals can distort a crystal far more than it really does."], "caution": "The crystal's structure or ground state is in some doubt; see the notes after the results.", "values": {"curie_temperature_K": 13, "mean_field_temperature_K": 18, "curie_weiss_temperature_K": 18, "model_keeps_the_order": true, "magnon_bandwidth_meV": 7.7, "spin_wave_stiffness_meV_Å2": 15, "exchange_stiffness_pJ_per_m": 0.17, "mean_spins_with_what_they_induce_μB": {"V": 2.0}, "chief_couplings": [{"pair": "V–V", "distance_Å": 3.19, "neighbours": 2, "J_meV": 1.33}, {"pair": "V–V", "distance_Å": 4.54, "neighbours": 2, "J_meV": -0.15}, {"pair": "V–V", "distance_Å": 4.82, "neighbours": 2, "J_meV": 0.15}, {"pair": "V–V", "distance_Å": 5.03, "neighbours": 2, "J_meV": 0.36}, {"pair": "V–V", "distance_Å": 6.16, "neighbours": 2, "J_meV": 0.22}, {"pair": "V–V", "distance_Å": 6.16, "neighbours": 2, "J_meV": 0.19}, {"pair": "V–V", "distance_Å": 6.16, "neighbours": 2, "J_meV": 0.11}, {"pair": "V–V", "distance_Å": 6.38, "neighbours": 2, "J_meV": 0.11}]}, "structure": {"cell": {"a": 9.679, "c": 7.77}, "sites": [["Ac", "3a", 0, 0, 0], ["V", "9b", 0.0074, 0.559, 0.0244], ["B", "3a", 0, 0, 0.5143], ["B", "9b", 0.1107, 0.3381, 0.8522], ["O", "9b", 0.0105, 0.5895, 0.5333], ["O", "9b", 0.0262, 0.2101, 0.205], ["O", "9b", 0.1327, 0.4354, 0.4866], ["O", "9b", 0.1447, 0.1424, 0.5173]], "relaxed_in": "r²SCAN+U (U = 1 eV on V)", "starting_structure": "a calculated one from the Alexandria database"}, "ground_state": {"method": "r²SCAN+U", "program": "dft", "energy_above_hull_meV_per_atom": 28, "magnetic_order": "ferromagnetic"}, "notes_on_the_results": {"notes": ["They are fitted to E = −Σ J e·e over pairs of unit vectors, so a positive J favours parallel spins. There are 11 couplings, out to 7.3 Å, which take in those of longer bonds. Of the couplings, 3 are too small to tell from none, and taken as none. The fit misses the energies by 0.02 meV per spin, where those energies span 3.7 meV per spin.", "All of one atom's couplings add up to: V +4.65 meV.", "In the model this order is stable against every small turn, so no spiral, canting or other order lies lower.", "The remaining notes are on the crystal's structure and ground state.", "The crystal's relaxation began in space group R32 with 20 atoms in the primitive cell, and didn't keep that symmetry."]}, "run_times": {"this_property": ["r²SCAN+U single point, 17 runs (spin-polarised): from 35 s (40 atoms, 3×3×3 k-mesh) to 3.0 min (40 atoms, 24 k-points) on 16 vCPUs (Intel Xeon), summing to 24 min.", "r²SCAN+U single point (20 atoms, 54 k-points, spin-polarised): 88 s on 4 vCPUs (Intel Xeon).", "UppASD, classical Heisenberg Monte Carlo temperature scan with the model's ground state and spin waves (3 spins and 24 couplings per cell, supercells of some thousands of spins): 13 s on 16 vCPUs (Intel Xeon).", "Together these used 6.6 vCPU-hours."]}}